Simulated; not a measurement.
{"formula": "Ba8Sr3CaW4O24", "space_group": "P-1", "property": "electric field gradients and quadrupole couplings", "method": {"name": "r²SCAN", "program": "dft", "known_error": "In our tests on 74 crystals, 83 quadrupole couplings of various elements lay typically 10% from the measured ones, and within 25% four times in five, though small ones can be far off."}, "notes": ["The gradients are for atoms at rest. Vzz is the tensor's principal value of largest size. A coupling is the size of eQVzz/h, for the isotope's tabulated quadrupole moment Q (Stone, IAEA, INDC(NDS)-0833, 2021). A site's number counts its element's sites in the structure's order.", "Spin–orbit coupling is left out, which can move the gradients at and beside W. In our tests it moved some heavy elements' by next to nothing, and Bi's in Bi₂Se₃ by over half.", "We haven't compared a gradient at W1 and W2 with measurement, so the known error doesn't cover it.", "The remaining notes are on the crystal's structure and ground state.", "In a wide-gap oxide of Ti, V, Nb, Ta, Mo or W, the gap in r²SCAN is typically 0 to 15% below the measured edge of absorption, by our tests."], "caution": "Some of these results are doubtful; see the notes after them.", "structure": {"cell": {"a": 6, "b": 10.43, "c": 10.547, "alpha": 81.01, "beta": 73.25, "gamma": 90.01}, "sites": [["Ba", "2i", 0.0595, 0.6825, 0.8781], ["Ba", "2i", 0.187, 0.0621, 0.6302], ["Ba", "2i", 0.3183, 0.4381, 0.3659], ["Ba", "2i", 0.44, 0.8069, 0.1274], ["Sr", "1a", 0, 0, 0], ["Sr", "2i", 0.2489, 0.7508, 0.501], ["Ca", "1e", 0.5, 0.5, 0], ["W", "2i", 0.1209, 0.3778, 0.7518], ["W", "2i", 0.3769, 0.1275, 0.2473], ["O", "2i", 0.0905, 0.6714, 0.34], ["O", "2i", 0.1341, 0.1755, 0.3942], ["O", "2i", 0.1045, 0.2021, 0.8454], ["O", "2i", 0.1403, 0.553, 0.6604], ["O", "2i", 0.1475, 0.5799, 0.1089], ["O", "2i", 0.1466, 0.0821, 0.1654], ["O", "2i", 0.3258, 0.427, 0.8514], ["O", "2i", 0.3791, 0.9221, 0.8969], ["O", "2i", 0.3551, 0.9519, 0.3435], ["O", "2i", 0.403, 0.3034, 0.149], ["O", "2i", 0.3824, 0.3376, 0.6114], ["O", "2i", 0.3963, 0.827, 0.6678]], "relaxed_in": "r²SCAN", "starting_structure": "a calculated one from the Materials Project"}, "values": {"sites": {"Ba1": {"Vzz_1e21_V_per_m2": -6.76, "asymmetry": 0.08, "isotope": "137Ba", "quadrupole_coupling_size_MHz": 38.6, "highest_NQR_line_MHz": 19.3}, "Ba2": {"Vzz_1e21_V_per_m2": -8.26, "asymmetry": 0.11, "isotope": "137Ba", "quadrupole_coupling_size_MHz": 47.1, "highest_NQR_line_MHz": 23.6}, "Ba3": {"Vzz_1e21_V_per_m2": 5.26, "asymmetry": 0.33, "isotope": "137Ba", "quadrupole_coupling_size_MHz": 30.0, "highest_NQR_line_MHz": 15.3}, "Ba4": {"Vzz_1e21_V_per_m2": 5.5, "asymmetry": 0.95, "isotope": "137Ba", "quadrupole_coupling_size_MHz": 31.4, "highest_NQR_line_MHz": 17.9}, "Sr1": {"Vzz_1e21_V_per_m2": 1.39, "asymmetry": 0.87, "isotope": "87Sr", "quadrupole_coupling_size_MHz": 10.2, "highest_NQR_line_MHz": 1.59}, "Sr2": {"Vzz_1e21_V_per_m2": -3.08, "asymmetry": 0.1, "isotope": "87Sr", "quadrupole_coupling_size_MHz": 22.7, "highest_NQR_line_MHz": 3.78}, "Ca": {"Vzz_1e21_V_per_m2": 0.67, "asymmetry": 0.48, "isotope": "43Ca", "quadrupole_coupling_size_MHz": 0.656, "highest_NQR_line_MHz": 0.137}, "W1": {"Vzz_1e21_V_per_m2": -3.86, "asymmetry": 0.29}, "W2": {"Vzz_1e21_V_per_m2": 5.48, "asymmetry": 0.13}, "O1": {"Vzz_1e21_V_per_m2": 0.63, "asymmetry": 0.61, "Vzz_axis": "at 71° to its shortest bond (to W)", "isotope": "17O", "quadrupole_coupling_size_MHz": 0.392, "highest_NQR_line_MHz": 0.11}, "O2": {"Vzz_1e21_V_per_m2": -1.1, "asymmetry": 0.73, "Vzz_axis": "at 68° to its shortest bond (to W)", "isotope": "17O", "quadrupole_coupling_size_MHz": 0.684, "highest_NQR_line_MHz": 0.189}, "O3": {"Vzz_1e21_V_per_m2": -0.66, "asymmetry": 0.35, "Vzz_axis": "at 22° to its shortest bond (to W)", "isotope": "17O", "quadrupole_coupling_size_MHz": 0.406, "highest_NQR_line_MHz": 0.119}, "O4": {"Vzz_1e21_V_per_m2": 0.8, "asymmetry": 0.79, "Vzz_axis": "at 75° to its shortest bond (to W)", "isotope": "17O", "quadrupole_coupling_size_MHz": 0.494, "highest_NQR_line_MHz": 0.135}, "O5": {"Vzz_1e21_V_per_m2": -0.72, "asymmetry": 0.36, "Vzz_axis": "at 88° to its shortest bond (to W)", "isotope": "17O", "quadrupole_coupling_size_MHz": 0.447, "highest_NQR_line_MHz": 0.131}, "O6": {"Vzz_1e21_V_per_m2": 0.57, "asymmetry": 0.95, "Vzz_axis": "at 82° to its shortest bond (to W)", "isotope": "17O", "quadrupole_coupling_size_MHz": 0.355, "highest_NQR_line_MHz": 0.095}, "O7": {"Vzz_1e21_V_per_m2": 0.48, "asymmetry": 0.56, "Vzz_axis": "at 35° to its shortest bond (to W)", "isotope": "17O", "quadrupole_coupling_size_MHz": 0.296, "highest_NQR_line_MHz": 0.084}, "O8": {"Vzz_1e21_V_per_m2": -0.8, "asymmetry": 0.6, "Vzz_axis": "at 57° to its shortest bond (to W)", "isotope": "17O", "quadrupole_coupling_size_MHz": 0.494, "highest_NQR_line_MHz": 0.14}, "O9": {"Vzz_1e21_V_per_m2": 0.42, "asymmetry": 0.88, "Vzz_axis": "at 59° to its shortest bond (to W)", "isotope": "17O", "quadrupole_coupling_size_MHz": 0.258, "highest_NQR_line_MHz": 0.07}, "O10": {"Vzz_1e21_V_per_m2": 0.36, "asymmetry": 0.81, "Vzz_axis": "at 23° to its shortest bond (to W)", "isotope": "17O", "quadrupole_coupling_size_MHz": 0.222, "highest_NQR_line_MHz": 0.061}, "O11": {"Vzz_1e21_V_per_m2": -0.72, "asymmetry": 0.84, "Vzz_axis": "at 61° to its shortest bond (to W)", "isotope": "17O", "quadrupole_coupling_size_MHz": 0.446, "highest_NQR_line_MHz": 0.121}, "O12": {"Vzz_1e21_V_per_m2": 0.73, "asymmetry": 0.96, "Vzz_axis": "at 70° to its shortest bond (to W)", "isotope": "17O", "quadrupole_coupling_size_MHz": 0.454, "highest_NQR_line_MHz": 0.121}}}, "ground_state": {"method": "r²SCAN", "program": "dft", "energy_above_hull_meV_per_atom": 3, "magnetic_order": "none"}, "notes_on_the_results": {"notes": ["By Löwdin's projections, O2's p orbital along the axis of Vzz holds 1.67 electrons, and the two across it 1.64 each on average; O4's p orbital along the axis of Vzz holds 1.64 electrons, and the two across it 1.65 each on average; O8's p orbital along the axis of Vzz holds 1.66 electrons, and the two across it 1.64 each on average. These counts move charge from anions to cations, so they compare only between sites with like neighbours, and to about 0.03 electron. In our tests an imbalance of under 0.2 electron followed the gradient poorly.", "Where the asymmetry is near 1, Vzz's sign and axis say little."]}, "run_times": {"this_property": ["r²SCAN single point with electric field gradients (40 atoms, 72 k-points): 32 s on 16 vCPUs (AMD EPYC).", "r²SCAN single point (40 atoms, 72 k-points): 48 s on 16 vCPUs (AMD EPYC).", "Together these used 21 vCPU-minutes."]}}